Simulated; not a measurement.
{"formula": "WFeRu2", "space_group": "P4/mmm", "property": "relaxed structure and formation energy", "method": {"name": "r²SCAN", "program": "dft", "known_error": "On magnetic metals in our tests, it missed measured formation enthalpies by 0.08 eV per atom and volumes by 2% on average. Its competing phases and elements may have used any of our builds. Put on one zero, their energies agreed within 0.13 meV per atom in nine of ten, but about one magnetic run in fifty ended in another state."}, "notes": ["A learned potential took the relaxation's first steps, and DFT finished it. No distortion of lower symmetry was looked for, except any that an order of spins or orbitals brings, so the crystal may be unstable against one.", "The values with spin–orbit coupling rest on a further run, with no atom moved and the spins started along c. All the others leave it out.", "The hull is built from a list of measured and predicted phases of these elements, in the same method. Most of those were relaxed by a learned potential and then loosely by DFT, which in a few left the potential's cell as it was.", "In our tests the cohesive energies of 22 transition metals missed by 0.4 eV per atom on average, and a compound carries its elements' errors in proportion.", "The states at the Fermi level are averaged over about 0.1 eV.", "The formation energy is relative to bcc W, ferromagnetic bcc Fe and hcp Ru.", "Our list of phases has no other structure of this formula, so none was compared.", "r²SCAN puts the magnetic metals Cr, Fe and Co too low in energy beside many of their compounds, so one that has been made can seem unstable, most of all where that element is among its competing phases. In our tests, the formation energies of CoSb, Co₂P, Zr₂Co, HfCo₂, FeGe, FeSi and Cr₃Si lay about 0.1 to 0.2 eV per atom above measured ones, but those of Pt's alloys with Cr or Fe (CrPt₃, FePt, FePt₃ and Fe₃Pt) lay about as far below.", "r²SCAN can give a metal moments that are too large, or that the real one lacks, and can choose the wrong order."], "caution": "Some of these results are doubtful; see the notes after them.", "structure": {"cell": {"a": 3.921, "c": 3.563}, "sites": [["W", "1a", 0, 0, 0], ["Fe", "1c", 0.5, 0.5, 0], ["Ru", "2e", 0, 0.5, 0.5]], "relaxed_in": "r²SCAN", "before_relaxation": {"source": "a calculated one from the Alexandria database", "space_group": "P4/mmm", "cell": {"a": 3.839, "c": 3.747}, "sites": [["W", "1a", 0, 0, 0], ["Fe", "1c", 0.5, 0.5, 0], ["Ru", "2e", 0, 0.5, 0.5]]}}, "values": {"formation_energy_eV_per_atom": 0.07, "energy_above_hull_meV_per_atom": 104, "cohesive_energy_eV_per_atom": 6.24, "band_gap_eV": 0.0, "states_at_fermi_level_per_eV_per_atom": 0.68, "unenhanced_sommerfeld_coefficient_mJ_per_K2_per_mol_of_atoms": 1.61, "density_g_per_cm3": 13.39, "volume_Å3_per_atom": 13.7, "magnetic_order": "antiferromagnetic", "kind_of_order_is_decided_in_this_method": true, "net_moment_μB_per_formula_unit": 0.0, "formation_energy_with_spin_orbit_eV_per_atom": 0.075, "band_gap_with_spin_orbit_eV": 0.0, "states_at_fermi_level_with_spin_orbit_per_eV_per_atom": 0.7, "dimensions_of_bonding": 3, "is_polar": false, "nearest_neighbours_Å": {"Fe–Ru": 2.65, "W–Ru": 2.65}, "neighbours": {"W": "8 Ru at 2.65 Å and 4 Fe at 2.77 Å [cuboctahedron]", "Fe": "8 Ru at 2.65 Å and 4 W at 2.77 Å [cuboctahedron]", "Ru": "4 W at 2.65 Å, 4 Fe at 2.65 Å and 4 Ru at 2.77 Å [cuboctahedron]"}, "shortest_distances_of_other_pairs_Å": {"W–W": 3.56, "Fe–Fe": 3.56}, "lowest_mixture_of_other_formulas": [{"formula": "WRu3", "space_group": "P6_3/mmc", "share_of_atoms": 0.667, "formation_energy_eV_per_atom": -0.051, "structure_is_from": "the Materials Project"}, {"formula": "Fe", "share_of_atoms": 0.25}, {"formula": "W", "share_of_atoms": 0.083}], "energy_above_that_mixture_meV_per_atom": 104}, "notes_on_the_results": {"notes": ["Against the structure on which the magnetic orders were first compared, the lowest one's relaxation strains the crystal by up to 3.5%."]}, "run_times": {"relaxation_and_ground_state": ["The learned potential PET-OMat, first guess at the structure, which DFT may not use (4 atoms): 11 s on 4 vCPUs (Intel Xeon).", "r²SCAN single point, 13 runs: from 6 s (4 atoms, 800 k-points, light settings) to 24 s (8 atoms, 432 k-points, spin-polarised, light settings) on 4 vCPUs, summing to 2.9 min.", "r²SCAN single point, 3 runs (spin-polarised): from 18 s (16 atoms, 224 k-points, light settings) to 28 s (8 atoms, 1,872 k-points) on 16 vCPUs, summing to 64 s.", "r²SCAN relaxation (4 atoms, 686 k-points, spin-polarised, 5 steps): 18 s on 4 vCPUs (Intel Xeon).", "r²SCAN relaxation, 5 runs (spin-polarised): from 12 s (4 atoms, 3,744 k-points, 5 steps) to 38 s (8 atoms, 1,872 k-points, 4 steps) on 16 vCPUs, summing to 1.7 min.", "r²SCAN single point, 3 runs (4 atoms, spin-polarised, light settings): from 82 s (686 k-points) to 1.9 min (768 k-points) on 4 vCPUs (AMD EPYC), summing to 4.7 min.", "r²SCAN single point with band energies (8 atoms, 1,872 k-points, bands at 193 k-points, spin-polarised): 18 s on 16 vCPUs (AMD EPYC).", "r²SCAN single point with density of states (8 atoms, 250 k-points, 2,000-point k-mesh for the density of states, spin-polarised): 11 s on 16 vCPUs (Intel Xeon).", "r²SCAN+SOC single point with density of states (8 atoms, 250 k-points, 2,000-point k-mesh for the density of states): 29 s on 16 vCPUs (AMD EPYC).", "Together these used 92 vCPU-minutes."]}}